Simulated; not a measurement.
{"series": "Core levels of the products of the adsorption of GaMe3 on H-ended (100) faces", "what_changes": "the semiconductor", "about": "These values are gathered from the members' own records, and the series may have further members that aren't given here. A pair of members is compared in the methods that have both. The methods disagree on it if two put it in opposite orders, each by more than any stated margin, and it's otherwise too close to tell if one is within that margin. Signs are counted likewise. A percentage is null where the mean size is within the margin. Agreement between methods doesn't show that they're right.", "quantities": [{"quantity": "Ga 2p3/2 binding energy from the clean face's vacuum level, in eV", "methods_and_checks": ["Plane-wave PAW DFT in VASP 6.6.1, as the difference of total energies with and without a core hole, corrected on a surface for the hole's periodic images. Each functional takes the same structure, which r²SCAN+rVV10 in our DFT code relaxed, mostly from a learned potential's proposal. Each element's binding energies are tied to one measured line, so the functionals' agreement on their size shows little, and it's their changes between members that test them. The runs have a frozen core, and on our test molecules r²SCAN's 2p shifts of Al, Si, P and S were on average 6 to 7% larger than all-electron PySCF's, by up to 0.6 eV, and some metals' were off by as large a share or more. A small shift whose initial- and final-state parts nearly cancel can be off by a larger one. A member with unlike atoms of an element gives the sort that its note names. Unless the quantity names an element, that atom can be of another element from one member to the next, as the one that binds comes first. Outside metals each face has its own zero, its vacuum level, so a change of binding energy between faces includes that of their potentials, and spectra wouldn't show it as it stands. Members can differ in their site and coverage, and their own records have the known errors."], "members": [{"member": "Si(100)-(2×1), with one H on each dimer atom", "note": "2p3/2 of Ga in C2H6Ga, bonded to 2 C, and to Si of the surface; its sort is unchecked against measurements", "r²SCAN": 1121.98, "HSE06": 1121.98, "PBEsol": 1121.83}, {"member": "Si₀.₅Ge₀.₅(100)-(2×1), with one H on each dimer atom", "note": "2p3/2 of Ga in C2H6Ga, bonded to 2 C, and to Ge of the surface; its sort is unchecked against measurements", "r²SCAN": 1122.03, "HSE06": 1122.03, "PBEsol": 1121.87}, {"member": "Ge(100)-(2×1), with one H on each dimer atom", "note": "2p3/2 of Ga in C2H6Ga, bonded to 2 C, and to Ge of the surface; its sort is unchecked against measurements", "r²SCAN": 1121.93, "HSE06": 1121.93, "PBEsol": 1121.76}], "agreement": {"margin": 0.1, "all methods": {"on_each_member's_sign": {"agree": 3, "disagree": 0}, "on_each_pair's_order": {"agree": 0, "disagree": 0, "too_close_to_tell": 3}}, "HSE06 against r²SCAN": {"on_each_member's_sign": {"agree": 3, "disagree": 0}, "on_each_pair's_order": {"agree": 0, "disagree": 0, "too_close_to_tell": 3}, "mean_difference": 0.0, "mean_absolute_difference_as_percent_of_the_mean_size": 0.0, "mean_absolute_difference_in_changes_between_members_as_percent_of_their_mean_size": null}, "PBEsol against r²SCAN": {"on_each_member's_sign": {"agree": 3, "disagree": 0}, "on_each_pair's_order": {"agree": 0, "disagree": 0, "too_close_to_tell": 3}, "mean_difference": -0.16, "mean_absolute_difference_as_percent_of_the_mean_size": 0.0, "mean_absolute_difference_in_changes_between_members_as_percent_of_their_mean_size": null}}}, {"quantity": "shift from free GaMe3's Ga bonded to 3 C, in eV", "methods_and_checks": ["Plane-wave PAW DFT in VASP 6.6.1, as the difference of total energies with and without a core hole, corrected on a surface for the hole's periodic images. Each functional takes the same structure, which r²SCAN+rVV10 in our DFT code relaxed, mostly from a learned potential's proposal. Each element's binding energies are tied to one measured line, so the functionals' agreement on their size shows little, and it's their changes between members that test them. The runs have a frozen core, and on our test molecules r²SCAN's 2p shifts of Al, Si, P and S were on average 6 to 7% larger than all-electron PySCF's, by up to 0.6 eV, and some metals' were off by as large a share or more. A small shift whose initial- and final-state parts nearly cancel can be off by a larger one. A member with unlike atoms of an element gives the sort that its note names. Unless the quantity names an element, that atom can be of another element from one member to the next, as the one that binds comes first. Outside metals each face has its own zero, its vacuum level, so a change of binding energy between faces includes that of their potentials, and spectra wouldn't show it as it stands. Members can differ in their site and coverage, and their own records have the known errors."], "members": [{"member": "Si(100)-(2×1), with one H on each dimer atom", "note": "2p3/2 of Ga in C2H6Ga, bonded to 2 C, and to Si of the surface; counted from free GaMe3's Ga bonded to 3 C; its sort is unchecked against measurements", "r²SCAN": -1.18, "HSE06": -1.18, "PBEsol": -1.24}, {"member": "Si₀.₅Ge₀.₅(100)-(2×1), with one H on each dimer atom", "note": "2p3/2 of Ga in C2H6Ga, bonded to 2 C, and to Ge of the surface; counted from free GaMe3's Ga bonded to 3 C; its sort is unchecked against measurements", "r²SCAN": -1.13, "HSE06": -1.13, "PBEsol": -1.2}, {"member": "Ge(100)-(2×1), with one H on each dimer atom", "note": "2p3/2 of Ga in C2H6Ga, bonded to 2 C, and to Ge of the surface; counted from free GaMe3's Ga bonded to 3 C; its sort is unchecked against measurements", "r²SCAN": -1.23, "HSE06": -1.23, "PBEsol": -1.31}], "agreement": {"margin": 0.1, "all methods": {"on_each_member's_sign": {"agree": 3, "disagree": 0}, "on_each_pair's_order": {"agree": 0, "disagree": 0, "too_close_to_tell": 3}}, "HSE06 against r²SCAN": {"on_each_member's_sign": {"agree": 3, "disagree": 0}, "on_each_pair's_order": {"agree": 0, "disagree": 0, "too_close_to_tell": 3}, "mean_difference": 0.0, "mean_absolute_difference_as_percent_of_the_mean_size": 0.0, "mean_absolute_difference_in_changes_between_members_as_percent_of_their_mean_size": null}, "PBEsol against r²SCAN": {"on_each_member's_sign": {"agree": 3, "disagree": 0}, "on_each_pair's_order": {"agree": 0, "disagree": 0, "too_close_to_tell": 3}, "mean_difference": -0.07, "mean_absolute_difference_as_percent_of_the_mean_size": 5.9, "mean_absolute_difference_in_changes_between_members_as_percent_of_their_mean_size": null}}}, {"quantity": "C 1s binding energy from the clean face's vacuum level, in eV", "methods_and_checks": ["Plane-wave PAW DFT in VASP 6.6.1, as the difference of total energies with and without a core hole, corrected on a surface for the hole's periodic images. Each functional takes the same structure, which r²SCAN+rVV10 in our DFT code relaxed, mostly from a learned potential's proposal. Each element's binding energies are tied to one measured line, so the functionals' agreement on their size shows little, and it's their changes between members that test them. The runs have a frozen core, and on our test molecules r²SCAN's 2p shifts of Al, Si, P and S were on average 6 to 7% larger than all-electron PySCF's, by up to 0.6 eV, and some metals' were off by as large a share or more. A small shift whose initial- and final-state parts nearly cancel can be off by a larger one. A member with unlike atoms of an element gives the sort that its note names. Unless the quantity names an element, that atom can be of another element from one member to the next, as the one that binds comes first. Outside metals each face has its own zero, its vacuum level, so a change of binding energy between faces includes that of their potentials, and spectra wouldn't show it as it stands. Members can differ in their site and coverage, and their own records have the known errors."], "members": [{"member": "Si(100)-(2×1), with one H on each dimer atom", "note": "1s of C in CH3, bonded to 3 H, and to Si of the surface; its sort is unchecked against measurements", "r²SCAN": 289.09, "HSE06": 289.1, "PBEsol": 289.06}, {"member": "Si₀.₅Ge₀.₅(100)-(2×1), with one H on each dimer atom", "note": "1s of C in CH3, bonded to 3 H, and to Si of the surface; its sort is unchecked against measurements", "r²SCAN": 289.07, "HSE06": 289.08, "PBEsol": 289.03}, {"member": "Ge(100)-(2×1), with one H on each dimer atom", "note": "1s of C in CH3, bonded to 3 H, and to Ge of the surface; its sort is unchecked against measurements", "r²SCAN": 289.02, "HSE06": 289.04, "PBEsol": 289.0}], "agreement": {"margin": 0.1, "all methods": {"on_each_member's_sign": {"agree": 3, "disagree": 0}, "on_each_pair's_order": {"agree": 0, "disagree": 0, "too_close_to_tell": 3}}, "HSE06 against r²SCAN": {"on_each_member's_sign": {"agree": 3, "disagree": 0}, "on_each_pair's_order": {"agree": 0, "disagree": 0, "too_close_to_tell": 3}, "mean_difference": 0.0133, "mean_absolute_difference_as_percent_of_the_mean_size": 0.0, "mean_absolute_difference_in_changes_between_members_as_percent_of_their_mean_size": null}, "PBEsol against r²SCAN": {"on_each_member's_sign": {"agree": 3, "disagree": 0}, "on_each_pair's_order": {"agree": 0, "disagree": 0, "too_close_to_tell": 3}, "mean_difference": -0.03, "mean_absolute_difference_as_percent_of_the_mean_size": 0.0, "mean_absolute_difference_in_changes_between_members_as_percent_of_their_mean_size": null}}}, {"quantity": "shift from free GaMe3's C bonded to 3 H and Ga, in eV", "methods_and_checks": ["Plane-wave PAW DFT in VASP 6.6.1, as the difference of total energies with and without a core hole, corrected on a surface for the hole's periodic images. Each functional takes the same structure, which r²SCAN+rVV10 in our DFT code relaxed, mostly from a learned potential's proposal. Each element's binding energies are tied to one measured line, so the functionals' agreement on their size shows little, and it's their changes between members that test them. The runs have a frozen core, and on our test molecules r²SCAN's 2p shifts of Al, Si, P and S were on average 6 to 7% larger than all-electron PySCF's, by up to 0.6 eV, and some metals' were off by as large a share or more. A small shift whose initial- and final-state parts nearly cancel can be off by a larger one. A member with unlike atoms of an element gives the sort that its note names. Unless the quantity names an element, that atom can be of another element from one member to the next, as the one that binds comes first. Outside metals each face has its own zero, its vacuum level, so a change of binding energy between faces includes that of their potentials, and spectra wouldn't show it as it stands. Members can differ in their site and coverage, and their own records have the known errors."], "members": [{"member": "Si(100)-(2×1), with one H on each dimer atom", "note": "1s of C in CH3, bonded to 3 H, and to Si of the surface; counted from free GaMe3's C bonded to 3 H and Ga; its sort is unchecked against measurements", "r²SCAN": -0.49, "HSE06": -0.49, "PBEsol": -0.61}, {"member": "Si₀.₅Ge₀.₅(100)-(2×1), with one H on each dimer atom", "note": "1s of C in CH3, bonded to 3 H, and to Si of the surface; counted from free GaMe3's C bonded to 3 H and Ga; its sort is unchecked against measurements", "r²SCAN": -0.51, "HSE06": -0.52, "PBEsol": -0.64}, {"member": "Ge(100)-(2×1), with one H on each dimer atom", "note": "1s of C in CH3, bonded to 3 H, and to Ge of the surface; counted from free GaMe3's C bonded to 3 H and Ga; its sort is unchecked against measurements", "r²SCAN": -0.55, "HSE06": -0.56, "PBEsol": -0.67}], "agreement": {"margin": 0.1, "all methods": {"on_each_member's_sign": {"agree": 3, "disagree": 0}, "on_each_pair's_order": {"agree": 0, "disagree": 0, "too_close_to_tell": 3}}, "HSE06 against r²SCAN": {"on_each_member's_sign": {"agree": 3, "disagree": 0}, "on_each_pair's_order": {"agree": 0, "disagree": 0, "too_close_to_tell": 3}, "mean_difference": -0.00667, "mean_absolute_difference_as_percent_of_the_mean_size": 1.3, "mean_absolute_difference_in_changes_between_members_as_percent_of_their_mean_size": null}, "PBEsol against r²SCAN": {"on_each_member's_sign": {"agree": 3, "disagree": 0}, "on_each_pair's_order": {"agree": 0, "disagree": 0, "too_close_to_tell": 3}, "mean_difference": -0.123, "mean_absolute_difference_as_percent_of_the_mean_size": 23.9, "mean_absolute_difference_in_changes_between_members_as_percent_of_their_mean_size": null}}}, {"quantity": "shift from the substrate's own line, of a surface atom that the species has changed, in eV", "methods_and_checks": ["Plane-wave PAW DFT in VASP 6.6.1, as the difference of total energies with and without a core hole, corrected on a surface for the hole's periodic images. Each functional takes the same structure, which r²SCAN+rVV10 in our DFT code relaxed, mostly from a learned potential's proposal. Each element's binding energies are tied to one measured line, so the functionals' agreement on their size shows little, and it's their changes between members that test them. The runs have a frozen core, and on our test molecules r²SCAN's 2p shifts of Al, Si, P and S were on average 6 to 7% larger than all-electron PySCF's, by up to 0.6 eV, and some metals' were off by as large a share or more. A small shift whose initial- and final-state parts nearly cancel can be off by a larger one. A member with unlike atoms of an element gives the sort that its note names. Unless the quantity names an element, that atom can be of another element from one member to the next, as the one that binds comes first. Outside metals each face has its own zero, its vacuum level, so a change of binding energy between faces includes that of their potentials, and spectra wouldn't show it as it stands. Members can differ in their site and coverage, and their own records have the known errors."], "members": [{"member": "Si(100)-(2×1), with one H on each dimer atom", "note": "2p3/2 of surface Si bonded to H and 2 Si, and to C of the species; its sort is unchecked against measurements", "r²SCAN": 0.55, "HSE06": 0.53, "PBEsol": 0.44}, {"member": "Si₀.₅Ge₀.₅(100)-(2×1), with one H on each dimer atom", "note": "2p3/2 of surface Si bonded to H, Si and Ge, and to C of the species; its sort is unchecked against measurements", "r²SCAN": 0.46, "HSE06": 0.45, "PBEsol": 0.36}, {"member": "Ge(100)-(2×1), with one H on each dimer atom", "note": "3d5/2 of surface Ge bonded to H and 2 Ge, and to C of the species; its sort is unchecked against measurements", "r²SCAN": 0.42, "HSE06": 0.42, "PBEsol": 0.36}], "agreement": {"margin": 0.1, "all methods": {"on_each_member's_sign": {"agree": 3, "disagree": 0}, "on_each_pair's_order": {"agree": 0, "disagree": 0, "too_close_to_tell": 3}}, "HSE06 against r²SCAN": {"on_each_member's_sign": {"agree": 3, "disagree": 0}, "on_each_pair's_order": {"agree": 1, "disagree": 0, "too_close_to_tell": 2}, "mean_difference": -0.01, "mean_absolute_difference_as_percent_of_the_mean_size": 2.1, "mean_absolute_difference_in_changes_between_members_as_percent_of_their_mean_size": null}, "PBEsol against r²SCAN": {"on_each_member's_sign": {"agree": 3, "disagree": 0}, "on_each_pair's_order": {"agree": 0, "disagree": 0, "too_close_to_tell": 3}, "mean_difference": -0.09, "mean_absolute_difference_as_percent_of_the_mean_size": 18.9, "mean_absolute_difference_in_changes_between_members_as_percent_of_their_mean_size": null}}}]}